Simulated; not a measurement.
{"property": "capture of carriers at a defect's level", "host": "wurtzite GaN", "formula": "GaN", "space_group": "P6_3mc", "defect": "an interstitial F", "symbol": "F_i", "level": "(+1/0)", "series": ["Capture at the levels of F_i in wurtzite GaN", "Capture at the (+1/0) level of F_i in wurtzite GaN, alone and with a neighbouring defect", "Capture at the (+1/0) level of interstitials in wurtzite GaN", "Capture at the (+1/0) level of interstitial F, in several hosts"], "method": "Every value is calculated by DFT, and not measured, in our plane-wave PAW DFT code. Each is under its method's name: the screened hybrid HSE06; DD-r²SCAN, which is r²SCAN with a share of 1/ε∞ = 0.184 of unscreened exact exchange; the middle-range hybrid HISS; or plain r²SCAN, whose gap is too narrow. The cell has 156 sites, on r²SCAN's lattice, with one mean-value k-point and smooth cutoffs centred on 510 eV (HSE06 and HISS) and 570 eV (DD-r²SCAN and r²SCAN). Each charge's start came from a search of many sites, shapes and spins in r²SCAN and HSE06, on an earlier build. HSE06 relaxed those starts. To find two states that a downhill path joins, one charge's structure is then given the other charge and relaxed. Each method relaxed both states at those spins, and followed each along the line through the minima, with closed shells kept unpolarised. Lower electronic states were searched for at both minima's structures, and not at the other points. The points take a looser SCF tolerance than the default, which moved a test's energy by under 0.2 meV. Where the carrier leaves its orbital on the defect, the difference of the two curves is extended as a straight line. Levels have Kumagai and Oba's correction (Phys. Rev. B 89, 195205), and count from that method's own band edges. The ions beyond the cell are added, as a second vibration that a point charge displaces, to the relaxation energies, Huang–Rhys factors, light, barriers and cross-sections. Cross-sections follow Alkauskas, Yan and Van de Walle (Phys. Rev. B 90, 075202), on each method's anharmonic curves. All take HSE06's electron–phonon coupling with the bands within 26 meV of the edge, uncorrected for the cell's charge, and a point charge's Sommerfeld factor at HSE06's harmonic mean mass. That analysis is by our own code. There is no spin–orbit coupling, dispersion term, vibrational entropy or narrowing of the gap by vibrations.", "lab_check": {"result": "This kind missed most of the marks that were set before it was compared with measurements. Only its levels passed. The figures are HSE06's, mostly for Si, Ge and GaN, and no gate oxide or silicon nitride was checked.", "levels": "Passed in HSE06 and DD-r²SCAN, and missed in the other two. 55 of 57 were found, and missed by 0.13 eV on average (10% of the gap), and by up to 0.67. DD-r²SCAN's missed by 0.13, HISS's by 0.18 and r²SCAN's by 0.28. Differences within a host missed by 0.14 eV, which is 90% of their mean size, though those over 0.2 eV had the right sign in 93% of pairs. The only three in oxides (Ga₂O₃ and ZnO) were all about 0.4 eV too shallow (34 to 71% of their depth). HSE06's gaps of GaN and AlN are 8% too narrow, and the other hybrids' 5 to 16% too wide. Oxides' gaps may be further off.", "relaxation_energies": "Missed. 20 were too large by 0.17 eV on average (53% of the measured mean), as an offset and not a factor, and the other hybrids' were larger still. In GaN about 0.07 eV of that comes from how the measured ones are defined. Changes within a host were good to 28%, and those over 0.1 eV had the right sign in 96% of pairs. Ten phonon energies were 37% too low, largely as they leave out the ions beyond the cell.", "light": "Missed. All 16 energies were too low, by 0.45 eV on average (17%; DD-r²SCAN's missed by 12% and HISS's by 11%) and by up to 1.3 in ZnO, though changes over 0.2 eV within a host all had the right sign. Ten widths in GaN were within 11% on average, but their order was unreliable.", "cross_sections": "Missed badly. 30 of 44 got a value. The 16 that release under three times their relaxation energy were off by a median factor of 10, and by up to 10⁵. The other 14 were off by a median factor of about 6,000, and by up to 10¹⁰ or more, nearly all too low, as were all 7 at attractive centres.", "barriers": "Missed. The cross-sections' own had a value for only 11, which missed by 0.02 eV on average, or as much as their size. Of the 16 classical barriers on the curves, 8 were under 0.1 eV, and the rest were 0.12 to 2.3 eV. So a high barrier or a small cross-section here doesn't show that the real capture is slow."}, "known_error": "A random sample, of 69 levels of 25 defects, was repeated in HSE06 in a cell about twice as large, at one k-point. In gaps over 2 eV the levels moved by 0.3% of the gap on average, the relaxation energies by 1.5% of their mean and the barriers by 5% of theirs. In narrower gaps those were 1.3%, 7% and 27%, the last mostly in a few cases. Cross-sections typically moved under twofold, but at worst by over 10⁵ (in Ge). By the later, fuller set of those repeats, about one in nine distances between the minima, and one in seven Huang–Rhys factors, moved by 10% or more. Searching 26 crossings in all coordinates changed their barriers by about 20% of their mean, and lowered 5 by over 0.1 eV. In a small cell, VASP's HSE06 repeated 172 sums of the two relaxation energies to 0.3% of their mean in the wider gaps, and to 0.5% in the narrower. In one more it ended in another electronic state, and was 55% higher. A barrier that rests on an extended curve is rough. Searching 61 defects again, with three times the random moves, found a lower state at 7 of their 183 stable charges (4%).", "definitions": "Q is the mass-weighted distance along the straight line from the higher charge's minimum (x = 0) to the lower's (x = 1). A charge's relaxation energy is its energy at the other's structure above its own minimum. Its phonon energy is from the cell's curvature along Q about that minimum, and its Huang–Rhys factor counts the phonons in its relaxation. A barrier on the curves is the least classical energy at which the two states meet, with the carrier at its band's edge. Tunnelling or a crossing off the line can make a real activation energy far lower, and a repulsive centre's field adds to it. Marcus's is (released − λ)²/4λ, for the mean relaxation energy λ, where the two are within twofold. A capture is inverted if it releases more than the final charge's relaxation energy. Light's energies are vertical ones, between the level and that band's edge. They're given where they lie in the gap and both charges keep the carrier on the defect, and don't show that it glows. A width is at half height, for a Gaussian. It takes one vibration along the line for all those in the cell, and so is narrower than they would give wherever soft and stiff ones both take part. A cross-section is for direct capture by many phonons alone, into one final structure, and is the coefficient over √(3kT/m), with the density-of-states mass. It leaves out capture through excited or hydrogen-like states, other vibrations, Auger capture and light, so a real one can be far larger. The carrier is taken to be in its band, though many oxides trap holes by themselves. A host's atom between the sites, with an empty site beside it, has sometimes just swung aside by about 1 Å, with its bonds whole. A small v is a vacancy.", "notes_with_values_in_HSE06_unless_they_name_another_method": ["Some of these results are doubtful; see the notes after them."], "band_gap_eV": {"HSE06": 3.21, "DD-r²SCAN": 3.69, "HISS": 4.06, "r²SCAN": 2.36}, "level_above_valence_band_eV": {"HSE06": 0.78, "DD-r²SCAN": 0.77, "HISS": 1.08, "r²SCAN": 0.04}, "distance_between_the_minima_u½Å": {"HSE06": 5.01, "DD-r²SCAN": 4.96, "HISS": 7.69, "r²SCAN": 4.89}, "longest_move_of_an_atom_Å": {"HSE06": 0.83, "DD-r²SCAN": 0.84, "HISS": 1.58, "r²SCAN": 0.81}, "part_of_each_relaxation_energy_from_ions_beyond_the_cell_eV": 0.14, "states": [{"charge": 1, "net_spin_μB": 0, "structure_in_HSE06": "One F lies 0.98 Å from a 4-fold site of N, with 1 N at 1.47 Å and 1 Ga at 1.93 Å. Of the host's other atoms, these have drawn apart: Ga–N from 1.95 to 3.26 Å.", "relaxation_is_a_rough_one_from_an_extended_curve_in": "HSE06 and DD-r²SCAN", "relaxation_energy_eV": {"HSE06": 1.71, "DD-r²SCAN": 1.63, "HISS": 2.08, "r²SCAN": 0.87}, "phonon_energy_meV": {"HSE06": 35, "DD-r²SCAN": 34, "HISS": 27, "r²SCAN": 30}, "Huang_Rhys_factor": {"HSE06": 47.0, "DD-r²SCAN": 45.0, "HISS": 72.0, "r²SCAN": 26.0}}, {"charge": 0, "net_spin_μB": 1, "structure_in_HSE06": "One F lies between the sites, with 5 Ga at 1.86 to 2.41 Å and 1 N at 2.14 Å. Of the host's other atoms, these have drawn apart: Ga–N from 1.95 to 3.03 Å.", "relaxation_is_a_rough_one_from_an_extended_curve_in": "HSE06, DD-r²SCAN, HISS and r²SCAN", "relaxation_energy_eV": {"HSE06": 3.62, "DD-r²SCAN": 3.69, "HISS": 4.48, "r²SCAN": 3.11}, "phonon_energy_meV": {"HSE06": 32, "DD-r²SCAN": 33, "HISS": 37, "r²SCAN": 31}, "Huang_Rhys_factor": {"HSE06": 110.0, "DD-r²SCAN": 110.0, "HISS": 120.0, "r²SCAN": 97.0}}], "electron_capture": {"reaction": "F_i(+1) + e⁻ → F_i(0)", "centre": "attractive", "energy_released_eV": {"HSE06": 2.43, "DD-r²SCAN": 2.92, "HISS": 2.98, "r²SCAN": 2.33}, "barrier_rests_on_an_extended_curve_in": "DD-r²SCAN", "barrier_on_the_curves_eV": {"HSE06": 0.09, "DD-r²SCAN": 0.04, "r²SCAN": 0.04}, "no_cross_section": "No usable electron–phonon coupling was obtained."}, "hole_capture": {"reaction": "F_i(0) + h⁺ → F_i(+1)", "centre": "neutral", "energy_released_eV": {"HSE06": 0.78, "DD-r²SCAN": 0.77, "HISS": 1.08, "r²SCAN": 0.04}, "no_cross_section": "No usable electron–phonon coupling was obtained."}, "agreement_between_methods": {"the_level_lies": {"in the gap's lower half": "HSE06, DD-r²SCAN, HISS and r²SCAN"}, "the_lower_barrier_on_the_curves_is": {"the electron's": "HSE06, DD-r²SCAN, HISS and r²SCAN"}, "the_electron's_capture_is": {"not inverted": "HSE06, DD-r²SCAN, HISS and r²SCAN"}, "the_hole's_capture_is": {"not inverted": "HSE06, DD-r²SCAN, HISS and r²SCAN"}, "range_of_λ_among_the_hybrids_as_percent_of_its_mean": 22}, "atoms_in_HSE06": {"orbital_that_takes_the_carrier": "By Löwdin's projections at x = 0.43 and one k-point, which can make like atoms differ, it has 61% on N1 (mostly p), 19% on F1 (mostly p) and 7% on N3 (mostly p), and 2% on the half of the atoms that is furthest from the defect.", "bonds_and_near_distances_that_change_most_Å_from_+1_to_0": ["N1–F1 1.468 → 2.141", "Ga4–N1 1.970 → 1.885", "Ga1–F1 1.925 → 1.861", "Ga2–N1 1.992 → 1.945", "Ga3–N1 1.991 → 1.946", "N2–Ga5 1.959 → 1.913"], "columns": "atom | place at x = 0, in Å from the defect's middle | move to x = 1, in Å | moments at x = 0 and 1, in μB | Bader charges likewise", "nearest_atoms": ["F1 | 0.00 0.00 0.00 | -0.71 0.40 -0.17 | 0.00 0.08 | -0.55 -0.82", "N1 | 0.40 -0.23 1.39 | 0.10 -0.06 0.06 | 0.00 0.70 | -0.82 -1.24", "Ga1 | 0.42 -0.25 -1.86 | -0.07 0.04 0.29 | 0.00 0.01 | 1.75 1.75", "Ga2 | 0.42 1.74 1.67 | -0.02 -0.09 -0.09 | 0.00 0.01 | 1.71 1.72", "Ga3 | -1.30 -1.24 1.66 | 0.07 0.07 -0.09 | 0.00 0.01 | 1.71 1.72", "Ga4 | 2.10 -1.21 1.56 | 0.03 -0.02 0.00 | 0.00 0.03 | 1.69 1.69", "N2 | -2.75 -0.26 0.86 | -0.07 -0.01 0.03 | 0.00 0.00 | -1.67 -1.66", "N3 | 2.01 -1.16 3.49 | 0.04 -0.02 0.02 | 0.00 0.07 | -1.68 -1.66", "Ga5 | -4.37 -1.16 1.49 | -0.02 -0.01 0.02 | 0.00 0.00 | 1.69 1.69"]}, "curves_in_HSE06": {"columns": "x | Q in u½Å | the cell's energy in eV above its own minimum, of F_i(+1) | of F_i(0). Brackets mark a point that the curve leaves out, as one charge's electrons are changing their state there or before it, and a dash one that wasn't obtained.", "points": ["-0.98 | -4.93 | 2.309 | (5.208)", "-0.62 | -3.12 | 1.305 | (4.216)", "-0.39 | -1.97 | 0.584 | (3.502)", "-0.20 | -1.02 | 0.162 | (3.085)", "0.00 | 0.00 | 0.000 | (2.925)", "0.14 | 0.72 | 0.071 | 2.542", "0.29 | 1.43 | 0.259 | 1.728", "0.43 | 2.15 | 0.520 | 1.071", "0.57 | 2.86 | 0.807 | 0.585", "0.71 | 3.58 | 1.079 | 0.255", "0.86 | 4.29 | 1.303 | 0.063", "1.00 | 5.01 | (1.476) | 0.000", "1.21 | 6.07 | (1.726) | 0.141", "1.44 | 7.19 | (2.135) | 0.610", "1.66 | 8.29 | (2.809) | 1.416", "1.88 | 9.39 | (3.857) | 2.621"]}, "host_crystal": {"primitive_cell_Å": ["3.1839 0.0000 0.0000", "-1.5920 2.7574 0.0000", "0.0000 0.0000 5.1846"], "supercell_matrix": [[3, -1, 1], [-2, -3, 2], [1, -2, -2]], "nearest_image_Å": 12.6, "means_over_directions_in_r²SCAN": {"optical_permittivity": 5.43, "static_permittivity": 9.95, "mean_longitudinal_optical_phonon_meV": 91}, "masses_of_one_band_and_valley_in_HSE06": {"electron": {"density_of_states": 0.2, "harmonic_mean": 0.2}, "hole": {"density_of_states": 1.4, "harmonic_mean": 0.51}}}, "notes_on_the_results": {"notes_with_values_in_HSE06_unless_they_name_another_method": ["At the other charge's structure F_i(+1) has a lower electronic state than the one whose values are given: by 0.65 eV in HISS (net spin 2 μB) and 0.44 eV in r²SCAN (net spin 2 μB).", "F_i(0) is never the lowest charge (a negative U), by at least 0.05 eV: +1 and -1 are equal at 0.73 eV from the valence band's edge.", "When the lowest F_i(+1) was given an electron, a carrier stayed spread over the cell as it relaxed.", "In HSE06, DD-r²SCAN, HISS and r²SCAN an atom moves by over 0.6 Å, so one straight vibration describes the change only roughly.", "In HISS an atom ended over 0.25 Å from its start, so the values are for another structure than HSE06's.", "In r²SCAN the relaxation energy of F_i(+1) is from a calculated point that the curves leave out, where the carrier has partly spread. The extended curve passes above it, at 1.17 eV, since the spreading lowers that point and the extension can overshoot."]}, "run_times": ["HSE06 relaxation and search for lower electronic states in our DFT code, 4 runs (157 atoms): 20 to 38 s each on one H200.", "HSE06 in our DFT code: both charges' relaxations, the points of both curves, and the searches for lower electronic states (157 atoms): 243 s on one H200.", "HSE06 relaxation of the perfect supercell, and band edges in the primitive cell, in our DFT code (156 atoms): 16 s on one H200.", "DD-r²SCAN in our DFT code: both charges' relaxations, the points of both curves, and the searches for lower electronic states (157 atoms): 326 s on one H200.", "DD-r²SCAN relaxation of the perfect supercell, and band edges in the primitive cell, in our DFT code (156 atoms): 23 s on one H200.", "HISS in our DFT code: both charges' relaxations, the points of both curves, and the searches for lower electronic states (157 atoms): 382 s on one H200.", "HISS relaxation of the perfect supercell, and band edges in the primitive cell, in our DFT code (156 atoms): 27 s on one H200.", "r²SCAN in our DFT code: both charges' relaxations, the points of both curves, and the searches for lower electronic states (157 atoms): 1,145 s on 32 vCPUs (AMD EPYC).", "r²SCAN relaxation of the perfect supercell, and band edges in the primitive cell, in our DFT code (156 atoms): 24 s on 32 vCPUs (AMD EPYC)."]}